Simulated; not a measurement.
{"formula": "Ce8TaS17", "space_group": "C2/m", "property": "relaxed structure and formation energy", "method": {"name": "r²SCAN", "program": "dft", "known_error": "On compounds other than oxides and halides in our tests, it missed measured formation enthalpies by 0.06 eV per atom and volumes by 1.6% on average. Its competing phases and elements may have used any of our builds. Put on one zero, their energies agreed within 0.13 meV per atom in nine of ten, but about one magnetic run in fifty ended in another state."}, "notes": ["A learned potential took the relaxation's first steps, and DFT finished it. No distortion of lower symmetry was looked for, except any that an order of spins or orbitals brings, so the crystal may be unstable against one.", "The values with spin–orbit coupling rest on a further run, with no atom moved and the spins started along c. All the others leave it out.", "The hull is built from a list of measured and predicted phases of these elements, in the same method. Most of those were relaxed by a learned potential and then loosely by DFT, which in a few left the potential's cell as it was.", "In our tests the cohesive energies of 22 transition metals missed by 0.4 eV per atom on average, and a compound carries its elements' errors in proportion.", "The states at the Fermi level are averaged over about 0.1 eV.", "A label such as Ce1 counts that element's sites, in the structure's order.", "The formation energy is relative to fcc Ce, bcc Ta and orthorhombic S₈.", "Our list of phases has no other structure of this formula, so none was compared.", "r²SCAN leaves the 4f electron of trivalent Ce at the Fermi level, which can make an insulator a metal. A partly filled 4f shell has several states in r²SCAN, and a calculation can end in one that is up to 0.1 eV per atom above the lowest.", "r²SCAN can give a metal moments that are too large, or that the real one lacks, and can choose the wrong order.", "The moment on Ce is the spin alone, without the orbital moment, which opposes the spin and is usually larger."], "caution": "Some of these results are doubtful; see the notes after them.", "structure": {"cell": {"a": 13.454, "b": 8.638, "c": 10.618, "beta": 100.54}, "sites": [["Ce", "4i", 0.2088, 0, 0.4605], ["Ce", "4i", 0.3212, 0, 0.9764], ["Ce", "8j", 0.0589, 0.2465, 0.7006], ["Ta", "2a", 0, 0, 0], ["S", "2c", 0, 0, 0.5], ["S", "4i", 0.0611, 0, 0.2262], ["S", "4i", 0.208, 0, 0.721], ["S", "4i", 0.3023, 0, 0.2467], ["S", "4i", 0.4813, 0, 0.8317], ["S", "8j", 0.1285, 0.1896, 0.9715], ["S", "8j", 0.128, 0.3007, 0.4658]], "relaxed_in": "r²SCAN", "before_relaxation": {"source": "a guess, made by putting other elements into another crystal's structure, and relaxing or resizing it with learned potentials", "space_group": "C2/m", "cell": {"a": 13.444, "b": 8.671, "c": 10.609, "beta": 100.69}, "sites": [["Ce", "4i", 0.2079, 0, 0.4612], ["Ce", "4i", 0.321, 0, 0.9771], ["Ce", "8j", 0.0582, 0.2469, 0.7005], ["Ta", "2a", 0, 0, 0], ["S", "2c", 0, 0, 0.5], ["S", "4i", 0.06, 0, 0.2273], ["S", "4i", 0.2051, 0, 0.7213], ["S", "4i", 0.3043, 0, 0.2478], ["S", "4i", 0.4803, 0, 0.8295], ["S", "8j", 0.128, 0.1899, 0.9721], ["S", "8j", 0.1279, 0.3001, 0.467]]}}, "values": {"formation_energy_eV_per_atom": -2.04, "energy_above_hull_meV_per_atom": 6, "cohesive_energy_eV_per_atom": 5.5, "band_gap_eV": 0.0, "states_at_fermi_level_per_eV_per_atom": 0.91, "unenhanced_sommerfeld_coefficient_mJ_per_K2_per_mol_of_atoms": 2.15, "density_g_per_cm3": 5.06, "volume_Å3_per_atom": 23.33, "magnetic_order": "ferromagnetic", "kind_of_order_is_decided_in_this_method": false, "net_moment_μB_per_formula_unit": 3.0, "formation_energy_with_spin_orbit_eV_per_atom": -2.043, "band_gap_with_spin_orbit_eV": 0.0, "states_at_fermi_level_with_spin_orbit_per_eV_per_atom": 0.96, "dimensions_of_bonding": 3, "is_polar": false, "nearest_neighbours_Å": {"Ta–S": 2.39, "Ce–S": 2.77}, "neighbours": {"Ce1": "8 S at 2.77 to 2.92 Å [distorted CeS₈ triangular dodecahedron]", "Ce2": "8 S at 2.80 to 3.06 Å", "Ce3": "8 S at 2.84 to 3.01 Å", "Ta": "6 S (2 at 2.39 and 4 at 2.44 Å) [TaS₆ octahedron, angles 84 to 96°]", "S1": "6 Ce (2 at 2.92 and 4 at 3.01 Å)", "S2 and S6": "1 Ta at 2.39 to 2.44 Å and 3 Ce at 2.80 to 3.06 Å", "S3 and S4": "4 Ce at 2.77 to 2.93 Å", "S5": "4 Ce (1 at 2.87, 2 at 2.89 and 1 at 3.04 Å)", "S7": "4 Ce at 2.79 to 2.85 Å"}, "lowest_mixture_of_other_formulas": [{"formula": "Ce3S5", "space_group": "Pnma", "share_of_atoms": 0.769, "formation_energy_eV_per_atom": -2.314, "structure_is_by_analogy": true}, {"formula": "TaS3", "space_group": "C2/m", "share_of_atoms": 0.154, "formation_energy_eV_per_atom": -0.946}, {"formula": "CeS3", "space_group": "P2_1/m", "share_of_atoms": 0.077, "formation_energy_eV_per_atom": -1.567, "structure_is_by_analogy": true}], "energy_above_that_mixture_meV_per_atom": 6}, "notes_on_the_results": {"notes": ["Through its 8 S, Ce1 shares faces with 4 Ce, edges with 4 Ce, and corners with 5 Ce and 1 Ta. Through its 8 S, Ce2 shares faces with 2 Ce, edges with 5 Ce and 1 Ta, and corners with 4 Ce and 2 Ta. Through its 8 S, Ce3 shares faces with 5 Ce, edges with 3 Ce and 1 Ta, and corners with 3 Ce. Through its 6 S, Ta shares edges with 6 Ce, and corners with 6 Ce.", "The relaxed crystal is itself among the listed phases, one built by analogy with a form of U₈TiS₁₇.", "The magnetic order is undecided, since the lowest states are too close to rank with confidence."]}, "run_times": {"relaxation_and_ground_state": ["The learned potential PET-MAD, first guess at the structure, which DFT may not use (26 atoms): 7 s on 4 vCPUs (AMD EPYC).", "r²SCAN single point, 35 runs: from 14 s (26 atoms, 75 k-points, light settings) to 3.8 min (52 atoms, 64 k-points, spin-polarised, light settings) on 16 vCPUs (Intel Xeon), summing to 60 min.", "r²SCAN relaxation, 2 runs (spin-polarised): 1.9 min (26 atoms, 72 k-points, 6 steps) and 5.0 min (52 atoms, 96 k-points, 4 steps) on 16 vCPUs (Intel Xeon).", "r²SCAN single point, 2 runs (52 atoms, spin-polarised, light settings): 5.7 min (45 k-points) and 7.8 min (42 k-points) on 16 vCPUs (Intel Xeon).", "r²SCAN single point, 2 runs (52 atoms, spin-polarised): 32 min (72 k-points) and 79 min (96 k-points) on 32 vCPUs (Intel Xeon).", "r²SCAN single point with band energies, 2 runs (26 atoms, 192 k-points, spin-polarised): 3.4 min (bands at 21 k-points) and 5.9 min (bands at 149 k-points) on 16 vCPUs (Intel Xeon).", "r²SCAN single point with density of states (26 atoms, 36 k-points, 288-point k-mesh for the density of states, spin-polarised): 1.7 min on 16 vCPUs (AMD EPYC).", "r²SCAN+SOC single point with density of states (26 atoms, 36 k-points, 288-point k-mesh for the density of states): 4.4 min on 16 vCPUs (Intel Xeon).", "Together these used 85 vCPU-hours."]}}